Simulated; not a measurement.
{"formula": "LiNb3O8", "space_group": "Cm", "property": "lattice thermal conductivity", "of": {"temperature_K": 300}, "method": {"name": "the phonons' Boltzmann equation with three-phonon, four-phonon and isotope scattering, and wave-like tunnelling between branches, on forces from r²SCAN", "program": "The DFT code, phono3py 4.13 and FourPhonon 1.3, with our own scripts for the force constants", "known_error": "In our test of r²SCAN near 300 K on 7 crystals with such strongly damped phonons, it was typically a factor of 1.4 from the measured value, and mostly too low."}, "notes": ["The crystal is taken as perfectly ordered, and any mixing of its elements on one kind of site, as in a solid solution, would usually lower the conductivity, and greatly if their masses differ widely.", "The conductivity is a mean over directions, for the perfect lattice as it is at 0 K, whether or not that survives to this temperature.", "The force constants were fitted to the forces in 142 randomly displaced supercells, with Born charges found by perturbation theory with r²SCAN.", "The strongest bonds set the cubic forces' share, which says little of a loosely held atom.", "The carriers' medians are weighted by the heat that each mode carries, and that of the free path needn't be the product of the other two. These medians follow whichever modes still carry the heat, so more scattering can raise them.", "The carriers' speed along a direction is only its part that way, and the figures that name no direction are of the mean.", "Branches are counted from the lowest at each wavevector.", "The phonons' mesh has 910 wavevectors, and a listed mode's share of the heat is that of all its equivalent wavevectors together. The modes nearest Γ also stand for the longer waves that the mesh misses, so their shares, and those of the lowest frequencies, depend on the mesh.", "Tunnelling between branches is in the conductivity, and is left out of the shares of the heat and of the medians.", "An element's sites are numbered in the order in which the structure lists them.", "Wavevectors q are in the reciprocal axes of the conventional cell.", "The remaining notes are on the crystal's structure and ground state.", "The gap in r²SCAN is typically 20 to 30% too narrow, by our tests."], "caution": "Some of these results are doubtful; see the notes after them.", "structure": {"cell": {"a": 12.977, "b": 3.835, "c": 6.747, "beta": 107.84}, "sites": [["Li", "2a", 0, 0, 0], ["Nb", "2a", 0.0806, 0, 0.5609], ["Nb", "2a", 0.2819, 0, 0.0128], ["Nb", "2a", 0.3826, 0, 0.6104], ["O", "2a", 0.0473, 0, 0.2917], ["O", "2a", 0.1336, 0, 0.9101], ["O", "2a", 0.2365, 0, 0.6327], ["O", "2a", 0.3168, 0, 0.3038], ["O", "2a", 0.4239, 0, 0.9029], ["O", "2a", 0.5433, 0, 0.5917], ["O", "2a", 0.8038, 0, 0.9876], ["O", "2a", 0.9201, 0, 0.6017]], "relaxed_in": "r²SCAN", "starting_structure": "a calculated one from the Alexandria database"}, "values": {"conductivity_W_per_m_K": 3.5, "conductivity_by_axis_W_per_m_K": {"a": 2.5, "b": 5.3, "c": 2.6}, "isotopically_pure_conductivity_W_per_m_K": 3.5, "conductivity_in_100_nm_grains_W_per_m_K": 2.8, "conductivity_by_axis_within_one_100_nm_grain_W_per_m_K": {"a": 1.9, "b": 4.4, "c": 2.0}, "frequency_below_which_heat_is_carried_in_100_nm_grains_cm-1": {"50%": 74, "90%": 328}, "percent_of_heat_by_the_lowest_three_branches_in_100_nm_grains": 65, "lattice_thermal_diffusivity_mm2_per_s": 1.5, "isochoric_heat_capacity_MJ_per_m3_K": 2.35, "heat_carriers": {"median_free_path_nm": 18, "median_speed_km_per_s": 3.2, "median_lifetime_ps": 4.8, "percent_of_heat_capacity_that_carries_half_the_heat": 0.93}, "heat_carriers_along_the_best_direction": {"median_speed_km_per_s": 2.8, "median_lifetime_ps": 3.8, "percent_of_heat_capacity_that_carries_half_the_heat": 1.0}, "heat_carriers_along_the_worst_direction": {"median_speed_km_per_s": 2.1, "median_lifetime_ps": 6.7, "percent_of_heat_capacity_that_carries_half_the_heat": 0.33}, "frequency_below_which_heat_is_carried_cm-1": {"50%": 63, "90%": 289}, "percent_of_heat_by_frequency_cm-1": {"0 to 50": 37, "50 to 100": 38, "100 to 150": 8, "150 to 200": 3, "200 to 250": 2, "250 to 300": 3, "300 to 350": 3, "350 to 400": 1, "400 to 450": 1, "over 450": 4}, "percent_of_heat_by_branch": {"1": 30, "2": 29, "3": 14, "4": 7, "5": 2, "6": 1, "7 to 36": 17}, "modes_that_carry_the_most_heat": [{"branch": 2, "at": "q = (0, 1/13, 0)", "equivalent_wavevectors": 2, "frequency_cm-1": 20, "speed_km_per_s": 3.3, "lifetime_ps": 74, "percent_of_heat": 3.2}, {"branch": 2, "at": "q = (1/5, 0, 0)", "equivalent_wavevectors": 2, "frequency_cm-1": 18, "speed_km_per_s": 5.1, "lifetime_ps": 36, "percent_of_heat": 2.6}, {"branch": 1, "at": "q = (1/5, 0, 0)", "equivalent_wavevectors": 2, "frequency_cm-1": 16, "speed_km_per_s": 3.0, "lifetime_ps": 86, "percent_of_heat": 2.1}, {"branch": 1, "at": "q = (0, 1/13, 0)", "equivalent_wavevectors": 2, "frequency_cm-1": 17, "speed_km_per_s": 3.2, "lifetime_ps": 50, "percent_of_heat": 2.1}, {"branch": 1, "at": "q = (1/5, 0, −1/7)", "equivalent_wavevectors": 2, "frequency_cm-1": 22, "speed_km_per_s": 2.8, "lifetime_ps": 62, "percent_of_heat": 1.9}, {"branch": 1, "at": "q = (1/5, 1/13, 0)", "equivalent_wavevectors": 4, "frequency_cm-1": 25, "speed_km_per_s": 3.7, "lifetime_ps": 20, "percent_of_heat": 1.7}, {"branch": 1, "at": "q = (0, 0, 1/7)", "equivalent_wavevectors": 2, "frequency_cm-1": 20, "speed_km_per_s": 2.5, "lifetime_ps": 62, "percent_of_heat": 1.6}, {"branch": 3, "at": "q = (1/5, 1/13, 0)", "equivalent_wavevectors": 4, "frequency_cm-1": 62, "speed_km_per_s": 7.0, "lifetime_ps": 5.1, "percent_of_heat": 1.6}], "heat_capacity_weighted_anharmonic_linewidth_percent_of_frequency": 5.6, "cubic_forces_at_classical_thermal_displacements_percent_of_harmonic": 15, "four_phonon_percent_of_heat_carrying_phonons_scattering": 13, "tunnelling_percent_of_conductivity": 19}, "ground_state": {"method": "r²SCAN", "program": "dft", "energy_above_hull_meV_per_atom": 63, "magnetic_order": "none"}, "notes_on_the_results": {"notes": ["The conductivity would be 13% higher without four-phonon scattering, and 1% lower in the relaxation-time approximation.", "Our own correction for the longest sound waves, which phono3py's mesh samples poorly, gives 10% of the conductivity.", "The grains' walls are taken to scatter every phonon. The conductivity in grains includes 0.65 W/(m K) of tunnelling, which was calculated again with the walls' scattering added to the modes' widths. The values by axis within one grain include tunnelling.", "Tunnelling isn't calculated again for the mean values without four-phonon scattering and with one isotope of each element, but is held at 0.65 W/(m K).", "By the fitted force constants, the lowest optical mode at Γ is 75 cm⁻¹, moving the atoms mostly along b, with 90% of its kinetic energy on Nb (56% on Nb2 and 20% on Nb3) and 10% on O; and the lowest mode of the waves that double the cell, at q = (0, 0, 1/2), is 45 cm⁻¹, moving the atoms mostly along b, with 76% of its kinetic energy on Nb (31% on Nb3 and 30% on Nb1) and 23% on O. A mode can be low because its atoms are heavy, so these shares needn't show which atom is held most loosely.", "At 300 K its phonons are strongly damped. Heat then also shifts their frequencies, which is left out, and can change the value by a third or more.", "A separate calculation of its harmonic spectrum, by frozen waves, found no imaginary mode at its own wavevectors.", "The remaining notes are on the crystal's structure and ground state.", "The crystal lies 63 meV per atom above another structure of this formula, a measured one (COD 9015591) in space group P2_1/c."]}, "run_times": {"this_property": ["Drawing of randomly displaced supercells: 4 s on 4 vCPUs (Intel Xeon).", "r²SCAN single point, 112 runs: from 10 s (36 atoms, 8 k-points) to 25 s (48 atoms, 2×2×2 k-mesh) on 4 vCPUs (AMD EPYC), summing to 31 min.", "r²SCAN single point, 34 runs: from 7 s to 12 s (both of those: 60 atoms, 8 k-points) on 16 vCPUs (AMD EPYC), summing to 5.3 min.", "r²SCAN DFPT permittivity and Born charges with their ground state (12 atoms, 108 k-points, further k-points of its own for the field's response): 13 s on 16 vCPUs (AMD EPYC).", "phono3py and FourPhonon, phonon Boltzmann transport with three-phonon scattering and randomly sampled four-phonon processes, after a fit of force constants to given forces (12 atoms, 910 three-phonon q-points): 10 min on 16 vCPUs (AMD EPYC).", "Together these used 6.2 vCPU-hours."]}}